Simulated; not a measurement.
{"formula": "(Cl3)(AsF6)", "space_group": "P2_1/c", "property": "effective masses", "method": {"name": "r²SCAN+rVV10 without spin–orbit coupling or phonons, as the bare bands' conductivity masses, averaged over each edge's carriers at 300 K", "program": "The DFT code and BoltzTraP2 26.3.1"}, "notes": ["A carrier's mass is the harmonic mean over directions.", "The distance to the next band is the least at one k-point, among the states within 0.1 eV of the edge.", "A density-of-states mass gives the effective density of states at 300 K, and can lie under the conductivity mass where a band isn't parabolic.", "Values are capped at 50 mₑ. A heavier mass is only rough, and the interpolation's noise can make it far too light.", "Coordinates of k are in the reciprocal axes of the conventional cell.", "The remaining notes are on the crystal's structure and ground state.", "In a crystal of molecules, the gap in r²SCAN+rVV10 was typically 35 to 45% narrower than by G₀W₀ in our tests."], "caution": "The crystal's structure or ground state is in some doubt; see the notes after the results.", "values": {"electron_mass_mₑ": 29, "electron_masses_by_direction_mₑ": {"at 3° from c": 20, "at 3° from the normal to the bc plane": 27, "along b": "over 50"}, "electron_density_of_states_mass_mₑ": 18, "effective_density_of_conduction_states_at_300_K_per_cm3": 1.9e+21, "conduction_bottom_at": "zone-boundary point k = (0.5, 0, 0)", "distance_to_the_next_conduction_band_eV": 0.0, "hole_mass_mₑ": 20, "hole_masses_by_direction_mₑ": {"at 24° from [101]": 8.8, "along b": "over 50", "at 6° from [10−1]": "over 50"}, "hole_density_of_states_mass_mₑ": 13, "effective_density_of_valence_states_at_300_K_per_cm3": 1.1e+21, "valence_top_at": "zone-boundary point k = (0.5, 0, 0)", "distance_to_the_next_valence_band_eV": 0.0}, "structure": {"cell": {"a": 7.02, "b": 10.661, "c": 11.118, "beta": 125.1}, "sites": [["As", "4e", 0.1383, 0.213, 0.3217], ["Cl", "4e", 0.2469, 0.5921, 0.5576], ["Cl", "4e", 0.301, 0.535, 0.1646], ["Cl", "4e", 0.4317, 0.5792, 0.7762], ["F", "4e", 0.0089, 0.5813, 0.2896], ["F", "4e", -0.0166, 0.6789, 0.0808], ["F", "4e", 0.103, 0.6953, 0.7992], ["F", "4e", 0.2821, 0.1607, 0.9348], ["F", "4e", 0.2562, 0.2608, 0.7241], ["F", "4e", 0.3718, 0.1149, 0.4425]], "relaxed_in": "r²SCAN+rVV10", "starting_structure": "a calculated one from the Materials Cloud three-dimensional crystals database, as copied in the data set Massive Atomic Diversity"}, "ground_state": {"method": "r²SCAN+rVV10", "program": "dft", "energy_above_hull_meV_per_atom": 0, "magnetic_order": "none"}, "notes_on_the_results": {"notes": ["Electrons, whose edge lies at the zone-boundary point k = (0.5, 0, 0): 19.8 mₑ at 3° from c, 26.7 at 3° from the normal to the bc plane and 68 along b, with a harmonic mean of 29.2. Their density-of-states mass, with all bands and valleys, is 18.1 mₑ. At the edge's own wavevector, the next band lies 0.03 eV higher. Among the states within 0.1 eV of the edge, that vertical distance falls to zero.", "Holes, whose edge lies at the zone-boundary point k = (0.5, 0, 0): 8.78 mₑ at 24° from [101], 55 along b and 62 at 6° from [10−1], with a harmonic mean of 20.2. Their density-of-states mass, with all bands and valleys, is 12.5 mₑ. At the edge's own wavevector, the next band lies 0.04 eV lower. Among the states within 0.1 eV of the edge, that vertical distance falls to zero.", "The remaining notes are on the crystal's structure and ground state.", "The crystal's relaxation moved far from the starting structure."], "on_the_method": {"known_error": "We have no test on crystals of molecules or on bands as narrow as its electrons' and holes', whose masses depend strongly on the functional, and whose real carriers often hop as small polarons."}}, "run_times": {"this_property": ["r²SCAN+rVV10 single point with band energies, 5 runs (40 atoms, 16 k-points): from 12 s (bands at 1 k-point) to 2.1 min (bands at 144 k-points) on 16 vCPUs (Intel Xeon), summing to 6.8 min.", "BoltzTraP2, band interpolation and Boltzmann transport (40 atoms, 8 bands, 148 irreducible k-points): 3 s on 4 vCPUs (AMD EPYC).", "Together these used 1.8 vCPU-hours."]}}